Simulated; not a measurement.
{"formula": "Sb3O4Cl", "space_group": "P2/c", "property": "surface energy and band edges", "of": {"face": "(1 1 0)", "termination": "Sb, with O at 0.45 Å beneath it as cut"}, "method": {"name": "r²SCAN on a slab, with HSE06 for the band edges that are marked so", "program": "dft", "known_error": "In our tests on ten faces, ionisation energies were on average 0.4 eV off in HSE06 and 0.8 in r²SCAN, and up to 1.1 and 1.7 too low (MgO), and seven faces' affinities 0.3 and 0.4 eV off on average, and up to 0.9 and 1.2; the surface energy is untested."}, "notes": ["The band edges are the crystal's own, and leave out the face's states in the gap.", "The cut breaks 3.2 Sb–O (2.09 Å) bonds per nm², besides 3.2 Sb–O (2.92 Å) contacts, for the two new faces together.", "The slab is bare and stoichiometric. A learned potential (PET-OMat) chose its cut and starting positions, from which r²SCAN relaxed it, with its middle held. A reconstruction may have been missed.", "The values leave out spin–orbit coupling.", "The remaining notes are on the crystal's structure and ground state.", "The gap in r²SCAN is typically 20 to 30% too narrow, by our tests."], "structure": {"cell": {"a": 9.817, "b": 5.32, "c": 5.643, "beta": 95.22}, "sites": [["Sb", "2e", 0, 0.1796, 0.25], ["Sb", "4g", 0.2931, 0.2939, 0.6995], ["O", "4g", 0.1162, 0.0847, 0.6032], ["O", "4g", 0.2099, 0.4736, 0.9544], ["Cl", "2f", 0.5, 0.2979, 0.25]], "relaxed_in": "r²SCAN", "starting_structure": "a calculated one from the Materials Project", "slab": {"atoms": 80, "thickness_A": 23.4, "surface_cell": {"a": 5.64, "b": 11.17, "gamma": 94.6}}}, "values": {"surface_energy_J_per_m2": 0.24, "ionisation_energy_eV": 5.88, "electron_affinity_eV": 2.66, "ionisation_energy_hse06_eV": 6.32, "electron_affinity_hse06_eV": 2.39, "gap_at_face_eV": 3.1, "empty_surface_states_below_conduction_bottom_eV": 0.12, "tensile_surface_stress_averaged_over_directions_N_per_m": -0.5, "outer_atoms_move_out_from_slab_middle_A": {"Sb": -0.35}}, "ground_state": {"method": "r²SCAN", "program": "dft", "energy_above_hull_meV_per_atom": 4, "magnetic_order": "none"}, "run_times": {"this_property": ["The learned potential PET-OMat, first guess at the structure, which DFT may not use (16 atoms): 12 s on 4 vCPUs (AMD EPYC).", "The learned potential PET-OMat, screening and relaxations of candidate slabs, 3 runs (at most 128 atoms): from 2.1 min (1 face) to 7.7 min (14 faces) on 16 vCPUs (AMD EPYC), summing to 12 min.", "r²SCAN relaxation in a fixed cell, 6 runs (cell with vacuum): from 26 s (32 atoms, 12 k-points, 9 steps) to 62 s (80 atoms, 6 k-points, 8 steps) on 16 vCPUs (AMD EPYC), summing to 3.9 min.", "r²SCAN single point, 9 runs (cell with vacuum): from 9 s (32 atoms, 9 k-points) to 49 s (80 atoms, 8 k-points) on 16 vCPUs (AMD EPYC), summing to 3.7 min.", "r²SCAN single point, 3 runs (16 atoms): from 15 s (48 k-points) to 18 s (56 k-points) on 4 vCPUs (AMD EPYC), summing to 50 s.", "r²SCAN single point with band energies, 3 runs (cell with vacuum): from 60 s (48 atoms, 16 k-points, bands at 38 k-points) to 97 s (80 atoms, 8 k-points, bands at 22 k-points) on 16 vCPUs (AMD EPYC), summing to 4.0 min.", "r²SCAN single point with band energies, 2 runs (16 atoms, bands at 1 k-point): 9 s (18 k-points) and 10 s (24 k-points) on 4 vCPUs (AMD EPYC).", "HSE06 single point with band energies (16 atoms, 18 k-points, bands at 6 k-points): 31 s on 16 vCPUs (AMD EPYC).", "HSE06 single point, 3 runs (cell with vacuum): from 52 s (32 atoms, 9 k-points) to 1.7 min (48 atoms, 6 k-points) on 16 vCPUs (AMD EPYC), summing to 3.7 min.", "Together these used 7.5 vCPU-hours.", "These runs were for 3 cuts of its faces together."]}}